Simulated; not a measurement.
{"formula": "Ac2AuIrO8", "space_group": "P-1", "property": "relaxed structure and formation energy", "method": {"name": "r²SCAN", "program": "Our DFT code, and our DFT code for spin–orbit coupling, in r²SCAN's locally collinear form", "known_error": "On oxides and halides in our tests, it missed measured formation enthalpies by 0.07 eV per atom and volumes by 1% on average."}, "notes": ["A learned potential took the relaxation's first steps, and DFT finished it. No distortion of lower symmetry was looked for, except any that an order of spins or orbitals brings, so the crystal may be unstable against one.", "The values with spin–orbit coupling rest on a further run, with no atom moved and the spins started along c. All the others leave it out. In our tests on six compounds, our DFT code and VASP differed by 0.01 eV per atom on average in the coupling's effect on the formation energy.", "The hull is built from a list of measured and predicted phases of these elements, in the same method. Most of those were relaxed by a learned potential and then loosely by DFT, which in a few left the potential's cell as it was.", "In our tests the cohesive energies of 22 transition metals missed by 0.4 eV per atom on average, and a compound carries its elements' errors in proportion.", "A label such as O1 counts that element's sites, in the structure's order.", "The formation energy is relative to fcc Au, fcc Ac, fcc Ir and O₂ molecules.", "Our list of phases has no other structure of this formula, so none was compared.", "Actinium has no stable isotope, so this crystal is radioactive.", "Its gap is called direct or indirect in the zone of the magnetic cell, which is twice as large as the crystal's primitive cell and folds its bands.", "The magnetic orders were compared without spin–orbit coupling, which is strong on Ir, and can change which is lowest.", "r²SCAN can choose the wrong magnetic order, or give one to a crystal that really has none."], "caution": "Some of these results are doubtful; see the notes after them.", "values": {"formation_energy_eV_per_atom": -1.862, "energy_above_hull_meV_per_atom": 60, "cohesive_energy_eV_per_atom": 5.22, "band_gap_eV": 0.11, "gap_is_direct": false, "least_direct_gap_eV": 0.29, "density_g_per_cm3": 9.39, "volume_Å3_per_atom": 14.32, "magnetic_order": "antiferromagnetic", "kind_of_order_is_decided_in_this_method": true, "net_moment_μB_per_formula_unit": 0.0, "formation_energy_with_spin_orbit_eV_per_atom": -1.874, "band_gap_with_spin_orbit_eV": 0.12, "dimensions_of_bonding": 3, "is_polar": false, "nearest_neighbours_Å": {"Ir–O": 1.84, "Au–O": 2.0, "Ac–O": 2.51}, "neighbours": {"Au": "4 O (2 at 2.00 and 2 at 2.02 Å) and 2 Ac at 3.39 Å [AuO₄ square]", "Ac": "10 O at 2.51 to 3.09 Å, 1 Ir at 3.38 Å and 1 Au at 3.39 Å [1 more O at 3.55 Å]", "Ir": "6 O (2 at 1.84, 2 at 1.86 and 2 at 2.03 Å) [IrO₆ octahedron, uneven bonds]", "O1": "1 Au at 2.02 Å, 1 Ir at 2.03 Å (Au–O–Ir 126°) and 2 Ac at 2.67 and 2.81 Å", "O2": "1 Ir at 1.86 Å and 3 Ac (1 at 2.69, 1 at 2.80 and 1 at 3.09 Å)", "O3": "1 Au at 2.00 Å and 3 Ac (1 at 2.51, 1 at 2.56 and 1 at 2.79 Å)", "O4": "1 Ir at 1.84 Å and 2 Ac at 2.53 and 2.61 Å"}, "shortest_distances_of_other_pairs_Å": {"Au–Ir": 3.61, "Ac–Ac": 3.98}, "lowest_mixture_of_other_formulas": [{"formula": "AcAuO3", "space_group": "Pbcm", "share_of_atoms": 0.417, "formation_energy_eV_per_atom": -2.089, "structure_is_by_analogy": true}, {"formula": "Ac2IrO6", "space_group": "P2_1/c", "share_of_atoms": 0.375, "formation_energy_eV_per_atom": -2.481, "structure_is_from": "Alexandria"}, {"formula": "IrO2", "space_group": "P4_2/mnm", "share_of_atoms": 0.125, "formation_energy_eV_per_atom": -0.949, "structure_is_from": "the Materials Project"}, {"formula": "O2", "space_group": "C2/m", "share_of_atoms": 0.083, "formation_energy_eV_per_atom": -0.028, "structure_is_from": "the Materials Project"}], "energy_above_that_mixture_meV_per_atom": 60}, "structure": {"cell": {"a": 4.452, "b": 5.401, "c": 7.219, "alpha": 84.43, "beta": 87.54, "gamma": 84.28}, "sites": [["Au", "1a", 0, 0, 0], ["Ac", "2i", 0.306, 0.4852, 0.7537], ["Ir", "1b", 0, 0, 0.5], ["O", "2i", 0.2037, 0.0081, 0.7449], ["O", "2i", 0.2, 0.2636, 0.3855], ["O", "2i", 0.2192, 0.6621, 0.0622], ["O", "2i", 0.3065, 0.7654, 0.4377]], "relaxed_in": "r²SCAN", "before_relaxation": {"source": "a calculated one from the Alexandria database", "space_group": "P-1", "cell": {"a": 4.448, "b": 5.476, "c": 7.285, "alpha": 84.43, "beta": 87.86, "gamma": 83.79}, "sites": [["Au", "1a", 0, 0, 0], ["Ac", "2i", 0.3046, 0.4855, 0.753], ["Ir", "1b", 0, 0, 0.5], ["O", "2i", 0.2055, 0.0109, 0.7429], ["O", "2i", 0.2045, 0.2644, 0.3849], ["O", "2i", 0.2207, 0.6589, 0.0616], ["O", "2i", 0.3093, 0.7587, 0.4402]]}}, "notes_on_the_results": {"notes": ["Through its 4 O, Au shares edges with 4 Ac, and corners with 2 Ac and 2 Ir. Through its 10 O, Ac shares faces with 1 Ac and 1 Ir, edges with 2 Au, 5 Ac and 1 Ir, and corners with 1 Au, 2 Ac and 2 Ir. Through its 6 O, Ir shares faces with 2 Ac, edges with 2 Ac, and corners with 2 Au and 4 Ac.", "Spin–orbit coupling changes the gap by at most a third, and on average narrows the direct gaps by under a third of the least one, so the bands are taken not to be inverted by it.", "Without a U, the gap in r²SCAN of a compound with moments on an open d shell can be several times too narrow.", "The two runs' gaps are 0.12 eV with the coupling and 0.12 eV without it. The gap with the coupling is given as it stands, so its difference from the ground state's own gap includes the change of PAW data. The spins' common axis was held where it started, and another may be lower in energy.", "With spin–orbit coupling, Ir's spin density can point many ways within each atom, and r²SCAN has no unique form for that. The run with it takes the locally collinear form, which follows the spin's direction at each point. The gap and Ir's spin can depend strongly on that choice, and on the code. The projected form, which is our DFT code's default and takes only the spin along one axis, tends to give narrower gaps, and the multicollinear form wider ones. None is known to be the most accurate. We haven't tested this form's energies or densities of states against another code."]}, "run_times": {"relaxation_and_ground_state": ["The learned potential PET-MAD, first guess at the structure, which DFT may not use (12 atoms): 12 s on 4 vCPUs (Intel Xeon).", "Our DFT code, r²SCAN single point, 2 runs (12 atoms): 38 s (60 k-points, spin-polarised) and 43 s (112 k-points, light settings) on 4 vCPUs (Intel Xeon).", "Our DFT code, r²SCAN single point, 17 runs (spin-polarised): from 13 s (12 atoms, 112 k-points, light settings) to 6.0 min (24 atoms, 270 k-points) on 16 vCPUs, summing to 20 min.", "Our DFT code, r²SCAN relaxation, 2 runs (spin-polarised): 2.5 min (12 atoms, 240 k-points, 9 steps) and 11 min (24 atoms, 60 k-points, 8 steps) on 16 vCPUs.", "Our DFT code, r²SCAN single point with band energies, 2 runs (24 atoms, 270 k-points, spin-polarised): 5.2 min (bands at 215 k-points) and 15 min (bands at 44 k-points) on 16 vCPUs (Intel Xeon).", "Our DFT code, r²SCAN single point with band energies (24 atoms, 40 k-points, bands at 15 k-points, spin-polarised): 27 s on 16 vCPUs (Intel Xeon).", "Our DFT code, r²SCAN+SOC single point with band energies (24 atoms, 40 k-points, bands at 15 k-points, with a search for the band edges over many further k-points): 4.4 min on 16 vCPUs (Intel Xeon).", "Together these used 16 vCPU-hours."]}}